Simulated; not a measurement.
{"material": "IrGe on GaSb(001)", "family": "semiconductors under one contact", "design": {"semiconductor": "GaSb", "face": "(001)", "contact": "IrGe"}, "name": "IrGe on GaSb(001)", "semiconductor": "GaSb", "semiconductor_face": "(001)", "contact": "IrGe", "contact_structure": "MnP type", "contact_space_group": "Pnma", "spin": "none, so any magnetic order is left out", "terminating_element": null, "segregated_element": null, "method": "Periodic cells of alternating semiconductor and contact, each with two interfaces and its own orientation of the contact, which takes the strain. The learned potential PET-MAD chose each cell's endings and arrangement. Our DFT code then relaxed all but the semiconductor's middle in r²SCAN (PAW, 480 eV). A barrier joins r²SCAN's Fermi level to the bulk's HSE06 band edges through the electrostatic potential in that middle, with spin–orbit coupling in the valence edge. It and the interface energy are means of the cell's two interfaces. The interface energy is against the bulk semiconductor and the strained contact, whose strain energy is the learned potential's, at the chemical potentials given, which are in the middle of any range that is left free, and against the pure element for any added atoms. That with no reservoir has each cell at the potentials that favour it least, of those that the two crystals allow. A relaxation has settled once its forces are under 0.12 eV/Å and the next step promises under 0.03 eV, or once they are under 0.35 eV/Å and two steps have gained under 0.03 eV.", "check_against_measurements": {"summary": "The calculated electron barriers were compared with 84 published values, for cleanly laid metals and a few silicides on 16 semiconductors, and their difference between two semiconductors under one contact was 0.42 eV off (root mean square), or 0.38 eV without two partly finished cases. Diamond, SiC, GaN and ZnO were then set aside, as their barriers had been 0.6 to 1.2 eV off in separate checks of changing the contact, and on the other eleven it was 0.30 eV off, against 0.58 eV for predicting none, with barriers that were 0.16 eV too low on average, and nearly 0.4 eV on ZnS, ZnTe and CdTe. The difference between two contacts on one III–V crystal was worse than predicting none, and so was that between two nitrides or other such compounds on Si or Ge. On Ge, counting a later comparison, six of the seven contacts that were calculated under 0.35 eV measure 0.49 to 0.60. The ordered alloys, InAs, GaSb, AlSb, AlP, BP, BAs, BeTe, CdSe, the polar faces of CdS, compound contacts on any of these but Si and Ge, hole barriers, interface energies and the effect of changing the face are unchecked.", "properties": {"electron barrier": {"bar": "missed, with an error in a change of 0.42 eV, against a bar of 0.40 and 1.50 for predicting no change, once two partly finished cases are counted", "least_change_taken_as_resolved": "0.45 eV"}}, "failed": {"a barrier's change between two contacts on one III–V crystal": "an error in a change of 0.22 eV, against a bar of 0.40 and 0.17 for predicting no change", "a barrier's change between two nitrides or other such compounds on Si or Ge": "an error in a change of 0.36 eV, against a bar of 0.40 and 0.26 for predicting no change"}}, "notes": ["every interface is clean and at 0 K; the search lets the outer 3 to 4 Å of each crystal mix, which for a reactive metal can take up most or all of the contact, as that may be only 11 Å thick", "the search is short and can miss the lowest arrangement, and the barriers have no image lowering or band bending", "the k-mesh is shifted to leave out the zone's centre, so states at a band's very edge aren't sampled; a negative barrier means that the Fermi level lies in the band, and its size is rough", "VASP supplied the band edges' small steps from the k-mesh to the true extrema, and the spin–orbit shift"], "caution": "Some of these results are doubtful; see the notes after them.", "electron_barrier_eV": 0.49, "hole_barrier_eV": 0.04, "hse06_band_gap_eV": 0.54, "interface_energy_J_per_m2": 0.89, "interface_energy_with_no_reservoir_J_per_m2": 1.11, "values_are": "means over the cells", "cells_without_a_result": 0, "barrier_standard_error_eV": 0.1, "barrier_standard_error_is": "from the 0.14 eV by which such a contact's cells usually scatter", "chemical_potentials_against_the_elements_eV": {"Ga": -0.23, "Sb": -0.23, "Ir": -0.33, "Ge": -0.33}, "cells": [{"contact_face": "(100)", "contact_strains_percent": [1.9, -1.5], "area_angstrom2": 112.8, "formula": "Ga54Ge56Ir51Sb48", "electron_barrier_eV": 0.5, "hole_barrier_eV": 0.03, "interface_energy_J_per_m2": 0.87, "k_mesh": [4, 2, 1], "largest_force_eV_per_angstrom": 0.085, "relaxation_settled": true, "thickest_mixed_layer_angstrom": 1.6, "contact_atoms": 107, "contact_atoms_over_3.6_angstrom_from_the_semiconductors": 68, "structure_from_the_learned_potential": {"lattice_angstrom": [[4.336, 8.672, 0.0], [-8.672, 8.672, 0.0], [-1.559, -2.137, 41.161]], "species": ["Ge", "Ge", "Ge", "Ge", "Ge", "Ir", "Ir", "Ir", "Ir", "Ir", "Ir", "Ir", "Ir", "Ir", "Ge", "Ge", "Ge", "Ga", "Ga", "Ge", "Ge", "Ge", "Ga", "Ge", "Ga", "Ir", "Ga", "Ga", "Ga", "Sb", "Sb", "Sb", "Sb", "Sb", "Sb", "Ga", "Ga", "Ga", "Ga", "Ga", "Ga", "Sb", "Sb", "Sb", "Sb", "Sb", "Sb", "Ga", "Ga", "Ga", "Ga", "Ga", "Ga", "Sb", "Sb", "Sb", "Sb", "Sb", "Sb", "Ga", "Ga", "Ga", "Ga", "Ga", "Ga", "Sb", "Sb", "Sb", "Sb", "Sb", "Sb", "Ga", "Ga", "Ga", "Ga", "Ga", "Ga", "Sb", "Sb", "Sb", "Sb", "Sb", "Sb", "Ga", "Ga", "Ga", "Ga", "Ga", "Ga", "Sb", "Sb", "Sb", "Sb", "Sb", "Sb", "Ga", "Ga", "Ga", "Ga", "Ga", "Ga", "Sb", "Sb", "Sb", "Sb", "Sb", "Sb", "Ga", "Ga", "Ga", "Ga", "Ga", "Ga", "Sb", "Sb", "Sb", "Sb", "Sb", "Sb", "Ga", "Ga", "Ga", "Ga", "Ir", "Ge", "Ge", "Ga", "Ge", "Ge", "Ge", "Ge", "Ge", "Ge", "Ge", "Ir", "Ir", "Ir", "Ir", "Ir", "Ir", "Ir", "Ir", "Ir", "Ir", "Ge", "Ge", "Ge", "Ge", "Ge", "Ge", "Ge", "Ge", "Ge", "Ge", "Ir", "Ir", "Ir", "Ir", "Ir", "Ir", "Ir", "Ir", "Ir", "Ir", "Ge", "Ge", "Ge", "Ge", "Ge", "Ge", "Ge", "Ge", "Ge", "Ge", "Ir", "Ir", "Ir", "Ir", "Ir", "Ir", "Ir", "Ir", "Ir", "Ir", "Ge", "Ge", "Ge", "Ge", "Ge", "Ge", "Ge", "Ge", "Ge", "Ge", "Ir", "Ir", "Ir", "Ir", "Ir", "Ir", "Ir", "Ir", "Ir", "Ir", "Ge", "Ge", "Ge", "Ge", "Ge"], "cartesian_positions_angstrom": [[-5.341, 15.266, -15.475], [-2.81, 4.749, -15.333], [-3.671, 8.218, -15.288], [-4.585, 11.778, -15.256], [2.312, 9.975, -15.331], [-1.036, 3.391, -14.335], [-2.878, 10.34, -14.223], [-0.034, 9.435, -14.287], [4.093, 8.603, -14.215], [-0.713, 12.718, -14.228], [-3.778, 13.869, -14.135], [-1.887, 6.86, -13.982], [-5.872, 7.46, -14.072], [-6.884, 11.158, -14.032], [-5.083, 9.635, -13.363], [-4.092, 6.067, -13.294], [1.042, 11.39, -13.209], [1.71, 8.156, -13.249], [0.031, 5.293, -13.245], [-5.939, 13.235, -13.152], [-0.182, 1.809, -12.633], [-1.697, 8.961, -12.615], [-2.487, 12.204, -12.573], [-4.616, 15.588, -12.404], [-6.55, 6.701, -11.761], [1.724, 6.283, -11.693], [-6.639, 10.878, -11.415], [-2.103, 2.127, -11.103], [-0.999, 6.522, -11.318], [-2.187, 13.157, -10.133], [-2.034, 8.64, -9.993], [-6.531, 8.691, -9.982], [2.062, 8.373, -9.976], [2.079, 4.375, -9.908], [-2.107, 4.436, -9.904], [-0.033, 13.062, -8.524], [-4.314, 13.034, -8.52], [-4.336, 8.693, -8.509], [4.295, 8.603, -8.465], [0.029, 8.718, -8.367], [-0.038, 4.29, -8.306], [-0.016, 2.091, -6.883], [-0.006, 6.516, -6.864], [0.004, 10.91, -6.91], [-4.338, 6.531, -6.929], [-4.312, 10.863, -6.95], [-4.331, 15.145, -6.896], [-2.168, 15.176, -5.366], [-6.504, 10.84, -5.366], [2.168, 6.504, -5.366], [2.168, 10.84, -5.366], [-2.168, 6.504, -5.366], [-2.168, 10.84, -5.366], [-6.504, 8.672, -3.833], [-6.504, 13.008, -3.833], [2.168, 8.672, -3.833], [-2.168, 4.336, -3.833], [-2.168, 8.672, -3.833], [-2.168, 13.008, -3.833], [0.0, 13.008, -2.3], [-4.336, 8.672, -2.3], [-4.336, 13.008, -2.3], [4.336, 8.672, -2.3], [0.0, 4.336, -2.3], [0.0, 8.672, -2.3], [-4.336, 6.504, -0.766], [-4.336, 10.84, -0.766], [-4.336, 15.176, -0.766], [0.0, 2.168, -0.766], [0.0, 6.504, -0.766], [0.0, 10.84, -0.766], [2.168, 10.84, 0.766], [-2.168, 6.504, 0.766], [-2.168, 10.84, 0.766], [-2.168, 15.176, 0.766], [-6.504, 10.84, 0.766], [2.168, 6.504, 0.766], [-2.168, 4.336, 2.3], [-2.168, 8.672, 2.3], [-2.168, 13.008, 2.3], [-6.504, 8.672, 2.3], [-6.504, 13.008, 2.3], [2.168, 8.672, 2.3], [4.336, 8.672, 3.833], [0.0, 4.336, 3.833], [0.0, 8.672, 3.833], [0.0, 13.008, 3.833], [-4.336, 8.672, 3.833], [-4.336, 13.008, 3.833], [0.0, 2.168, 5.366], [0.0, 6.504, 5.366], [0.0, 10.84, 5.366], [-4.336, 6.504, 5.366], [-4.336, 10.84, 5.366], [-4.336, 15.176, 5.366], [-2.171, 15.169, 6.895], [-6.518, 10.831, 6.882], [2.161, 6.54, 6.921], [2.183, 10.843, 6.906], [-2.151, 6.524, 6.914], [-2.174, 10.797, 6.909], [-2.125, 12.982, 8.396], [2.058, 4.319, 8.402], [-2.136, 4.346, 8.432], [-6.571, 8.672, 8.431], [2.207, 8.719, 8.49], [-2.186, 8.655, 8.516], [-4.392, 12.874, 9.752], [-4.266, 4.301, 9.965], [-4.449, 8.565, 9.981], [0.032, 8.887, 10.02], [-0.047, 4.332, 10.084], [-4.318, 17.325, 10.119], [-4.151, 10.808, 11.363], [-4.328, 14.955, 11.423], [0.111, 6.631, 11.43], [-4.672, 6.393, 11.549], [0.444, 10.951, 11.684], [0.213, 2.164, 11.737], [-1.886, 12.055, 12.161], [-2.214, 6.834, 12.601], [-6.082, 11.286, 13.059], [2.176, 6.087, 13.058], [-2.363, 14.28, 13.115], [-2.756, 8.745, 14.068], [-0.873, 1.801, 14.169], [-4.088, 15.793, 14.174], [-1.848, 5.166, 14.334], [-3.326, 12.362, 14.394], [-6.2, 9.469, 14.797], [-0.077, 11.259, 14.869], [1.628, 4.324, 14.835], [-5.155, 6.129, 14.894], [0.674, 7.912, 14.933], [2.506, 6.519, 15.593], [-2.31, 10.534, 15.675], [-5.23, 11.596, 15.717], [1.713, 9.912, 15.758], [-4.374, 8.263, 15.807], [-0.59, 3.668, 15.771], [-8.433, 8.957, 15.785], [-1.539, 7.287, 15.777], [-3.542, 4.612, 15.901], [-3.22, 14.23, 15.935], [-6.59, 7.609, 16.925], [0.23, 5.809, 16.827], [-1.487, 12.732, 16.906], [-7.487, 10.976, 16.916], [-0.561, 9.285, 16.969], [-4.962, 13.611, 17.51], [2.921, 8.391, 17.548], [-2.284, 3.168, 17.621], [-3.189, 6.671, 17.586], [-3.996, 10.161, 17.554], [1.987, 6.337, 18.492], [1.178, 9.769, 18.59], [-4.068, 4.58, 18.655], [-4.898, 8.1, 18.632], [-5.766, 11.531, 18.561], [-2.671, 14.29, 18.651], [-7.836, 9.052, 18.636], [-0.055, 3.881, 18.583], [-0.915, 7.307, 18.594], [-1.781, 10.851, 18.568], [-4.433, 15.653, 19.645], [-0.908, 1.779, 19.662], [-1.829, 5.243, 19.675], [-2.649, 8.733, 19.651], [-3.549, 12.225, 19.658], [1.653, 4.391, 20.292], [0.79, 7.842, 20.319], [-0.054, 11.33, 20.332], [-5.281, 6.12, 20.335], [-6.114, 9.593, 20.36], [2.534, 6.452, 21.327], [1.684, 9.921, 21.339], [-3.532, 4.745, 21.441], [-4.372, 8.168, 21.383], [-5.27, 11.697, 21.352], [-3.183, 14.148, 21.429], [-8.345, 8.922, 21.411], [-0.592, 3.721, 21.388], [-1.456, 7.193, 21.364], [-2.299, 10.679, 21.338], [-6.618, 7.525, 22.462], [1.158, 2.345, 22.425], [0.302, 5.803, 22.39], [-0.575, 9.265, 22.412], [-1.425, 12.766, 22.446], [-4.918, 13.608, 23.121], [2.958, 8.438, 23.093], [-2.292, 3.197, 23.104], [-3.172, 6.657, 23.14], [-4.014, 10.147, 23.041], [2.018, 6.4, 24.09], [1.16, 9.77, 24.077], [-4.048, 4.571, 24.241], [-4.921, 8.104, 24.161], [-5.788, 11.478, 24.13], [-2.666, 14.25, 24.227], [-7.836, 9.063, 24.233], [-0.04, 3.928, 24.225], [-0.929, 7.284, 24.107], [-1.785, 10.86, 24.111], [-4.39, 15.655, 25.236], [-0.889, 1.83, 25.167], [-1.791, 5.231, 25.308], [-2.676, 8.761, 25.093], [-3.563, 12.167, 25.227]]}, "structure_relaxed_in_r2scan": {"lattice_angstrom": [[4.336, 8.672, 0.0], [-8.672, 8.672, 0.0], [-1.543, -2.102, 41.122]], "species": ["Ge", "Ge", "Ge", "Ge", "Ge", "Ir", "Ir", "Ir", "Ir", "Ir", "Ir", "Ir", "Ir", "Ir", "Ge", "Ge", "Ge", "Ga", "Ga", "Ge", "Ge", "Ge", "Ga", "Ge", "Ga", "Ir", "Ga", "Ga", "Ga", "Sb", "Sb", "Sb", "Sb", "Sb", "Sb", "Ga", "Ga", "Ga", "Ga", "Ga", "Ga", "Sb", "Sb", "Sb", "Sb", "Sb", "Sb", "Ga", "Ga", "Ga", "Ga", "Ga", "Ga", "Sb", "Sb", "Sb", "Sb", "Sb", "Sb", "Ga", "Ga", "Ga", "Ga", "Ga", "Ga", "Sb", "Sb", "Sb", "Sb", "Sb", "Sb", "Ga", "Ga", "Ga", "Ga", "Ga", "Ga", "Sb", "Sb", "Sb", "Sb", "Sb", "Sb", "Ga", "Ga", "Ga", "Ga", "Ga", "Ga", "Sb", "Sb", "Sb", "Sb", "Sb", "Sb", "Ga", "Ga", "Ga", "Ga", "Ga", "Ga", "Sb", "Sb", "Sb", "Sb", "Sb", "Sb", "Ga", "Ga", "Ga", "Ga", "Ga", "Ga", "Sb", "Sb", "Sb", "Sb", "Sb", "Sb", "Ga", "Ga", "Ga", "Ga", "Ir", "Ge", "Ge", "Ga", "Ge", "Ge", "Ge", "Ge", "Ge", "Ge", "Ge", "Ir", "Ir", "Ir", "Ir", "Ir", "Ir", "Ir", "Ir", "Ir", "Ir", "Ge", "Ge", "Ge", "Ge", "Ge", "Ge", "Ge", "Ge", "Ge", "Ge", "Ir", "Ir", "Ir", "Ir", "Ir", "Ir", "Ir", "Ir", "Ir", "Ir", "Ge", "Ge", "Ge", "Ge", "Ge", "Ge", "Ge", "Ge", "Ge", "Ge", "Ir", "Ir", "Ir", "Ir", "Ir", "Ir", "Ir", "Ir", "Ir", "Ir", "Ge", "Ge", "Ge", "Ge", "Ge", "Ge", "Ge", "Ge", "Ge", "Ge", "Ir", "Ir", "Ir", "Ir", "Ir", "Ir", "Ir", "Ir", "Ir", "Ir", "Ge", "Ge", "Ge", "Ge", "Ge"], "cartesian_positions_angstrom": [[-5.368, 15.241, -15.485], [-2.83, 4.713, -15.331], [-3.69, 8.195, -15.346], [-4.614, 11.764, -15.264], [2.252, 9.964, -15.348], [-1.062, 3.342, -14.298], [-2.931, 10.287, -14.197], [-0.045, 9.412, -14.28], [4.044, 8.628, -14.204], [-0.733, 12.682, -14.224], [-3.796, 13.837, -14.141], [-1.96, 6.835, -13.985], [-5.925, 7.437, -14.037], [-6.864, 11.145, -14.001], [-5.112, 9.595, -13.41], [-4.146, 6.021, -13.304], [0.995, 11.361, -13.187], [1.669, 8.096, -13.263], [0.025, 5.278, -13.252], [-5.922, 13.204, -13.087], [-0.197, 1.783, -12.598], [-1.707, 8.93, -12.608], [-2.539, 12.195, -12.596], [-4.645, 15.576, -12.468], [-6.561, 6.718, -11.719], [1.719, 6.267, -11.68], [-6.747, 10.883, -11.365], [-2.158, 2.12, -11.076], [-1.03, 6.496, -11.326], [-2.19, 13.137, -10.146], [-2.006, 8.647, -9.976], [-6.513, 8.692, -9.944], [2.066, 8.35, -9.977], [2.073, 4.366, -9.879], [-2.12, 4.436, -9.911], [-0.043, 13.058, -8.52], [-4.313, 13.032, -8.518], [-4.305, 8.669, -8.48], [4.28, 8.622, -8.46], [0.054, 8.733, -8.338], [-0.054, 4.301, -8.296], [-0.018, 2.1, -6.877], [-0.004, 6.522, -6.856], [0.006, 10.924, -6.897], [-4.339, 6.514, -6.919], [-4.306, 10.861, -6.949], [-4.332, 15.147, -6.901], [-2.168, 15.176, -5.366], [-6.504, 10.84, -5.366], [2.168, 6.504, -5.366], [2.168, 10.84, -5.366], [-2.168, 6.504, -5.366], [-2.168, 10.84, -5.366], [-6.504, 8.672, -3.833], [-6.504, 13.008, -3.833], [2.168, 8.672, -3.833], [-2.168, 4.336, -3.833], [-2.168, 8.672, -3.833], [-2.168, 13.008, -3.833], [0.0, 13.008, -2.3], [-4.336, 8.672, -2.3], [-4.336, 13.008, -2.3], [4.336, 8.672, -2.3], [0.0, 4.336, -2.3], [0.0, 8.672, -2.3], [-4.336, 6.504, -0.766], [-4.336, 10.84, -0.766], [-4.336, 15.176, -0.766], [0.0, 2.168, -0.766], [0.0, 6.504, -0.766], [0.0, 10.84, -0.766], [2.168, 10.84, 0.766], [-2.168, 6.504, 0.766], [-2.168, 10.84, 0.766], [-2.168, 15.176, 0.766], [-6.504, 10.84, 0.766], [2.168, 6.504, 0.766], [-2.168, 4.336, 2.3], [-2.168, 8.672, 2.3], [-2.168, 13.008, 2.3], [-6.504, 8.672, 2.3], [-6.504, 13.008, 2.3], [2.168, 8.672, 2.3], [4.336, 8.672, 3.833], [0.0, 4.336, 3.833], [0.0, 8.672, 3.833], [0.0, 13.008, 3.833], [-4.336, 8.672, 3.833], [-4.336, 13.008, 3.833], [0.0, 2.168, 5.366], [0.0, 6.504, 5.366], [0.0, 10.84, 5.366], [-4.336, 6.504, 5.366], [-4.336, 10.84, 5.366], [-4.336, 15.176, 5.366], [-2.17, 15.164, 6.882], [-6.519, 10.812, 6.874], [2.162, 6.53, 6.925], [2.182, 10.84, 6.9], [-2.147, 6.527, 6.917], [-2.17, 10.798, 6.912], [-2.089, 12.998, 8.391], [2.074, 4.296, 8.391], [-2.11, 4.34, 8.426], [-6.556, 8.654, 8.422], [2.204, 8.717, 8.483], [-2.176, 8.657, 8.521], [-4.36, 12.884, 9.722], [-4.234, 4.346, 9.969], [-4.44, 8.526, 9.983], [0.042, 8.872, 10.02], [-0.02, 4.295, 10.085], [-4.307, 17.299, 10.091], [-4.164, 10.793, 11.347], [-4.35, 14.945, 11.393], [0.111, 6.605, 11.426], [-4.661, 6.399, 11.618], [0.454, 10.96, 11.655], [0.302, 2.121, 11.74], [-1.897, 12.037, 12.154], [-2.176, 6.865, 12.659], [-6.046, 11.602, 13.018], [2.185, 6.023, 13.012], [-2.411, 14.284, 13.075], [-2.804, 8.822, 14.033], [-0.905, 1.776, 14.133], [-4.118, 15.796, 14.151], [-1.864, 5.131, 14.331], [-3.35, 12.374, 14.326], [-6.181, 9.52, 14.882], [-0.094, 11.286, 14.827], [1.54, 4.346, 14.858], [-5.196, 6.102, 14.848], [0.684, 7.893, 14.885], [2.486, 6.478, 15.564], [-2.33, 10.576, 15.64], [-5.287, 11.662, 15.65], [1.653, 9.903, 15.701], [-4.394, 8.215, 15.749], [-0.62, 3.622, 15.743], [-8.417, 8.986, 15.734], [-1.548, 7.276, 15.676], [-3.589, 4.619, 15.871], [-3.215, 14.212, 15.907], [-6.602, 7.581, 16.901], [0.192, 5.804, 16.832], [-1.501, 12.75, 16.926], [-7.522, 10.978, 16.965], [-0.584, 9.295, 16.925], [-4.966, 13.608, 17.515], [2.927, 8.383, 17.488], [-2.304, 3.161, 17.578], [-3.214, 6.681, 17.551], [-3.986, 10.164, 17.493], [1.978, 6.354, 18.464], [1.182, 9.751, 18.538], [-4.061, 4.572, 18.614], [-4.91, 8.147, 18.588], [-5.744, 11.494, 18.523], [-2.7, 14.347, 18.626], [-7.843, 9.017, 18.602], [-0.071, 3.919, 18.573], [-0.946, 7.33, 18.518], [-1.785, 10.848, 18.548], [-4.48, 15.67, 19.642], [-0.904, 1.785, 19.621], [-1.846, 5.28, 19.65], [-2.671, 8.747, 19.619], [-3.533, 12.245, 19.636], [1.663, 4.424, 20.256], [0.748, 7.852, 20.266], [-0.03, 11.339, 20.296], [-5.296, 6.148, 20.282], [-6.129, 9.61, 20.333], [2.496, 6.496, 21.317], [1.689, 9.903, 21.306], [-3.559, 4.781, 21.393], [-4.388, 8.173, 21.356], [-5.273, 11.714, 21.309], [-3.204, 14.161, 21.404], [-8.351, 8.909, 21.382], [-0.584, 3.736, 21.369], [-1.478, 7.203, 21.316], [-2.283, 10.671, 21.308], [-6.63, 7.528, 22.442], [1.143, 2.332, 22.397], [0.277, 5.819, 22.364], [-0.578, 9.262, 22.388], [-1.446, 12.768, 22.405], [-4.951, 13.603, 23.082], [2.947, 8.432, 23.062], [-2.319, 3.188, 23.023], [-3.208, 6.662, 23.1], [-4.009, 10.154, 22.987], [1.995, 6.406, 24.08], [1.156, 9.78, 24.059], [-4.045, 4.55, 24.192], [-4.943, 8.139, 24.136], [-5.794, 11.453, 24.092], [-2.715, 14.236, 24.217], [-7.87, 9.064, 24.206], [-0.099, 3.969, 24.208], [-0.966, 7.288, 24.06], [-1.804, 10.876, 24.085], [-4.412, 15.682, 25.214], [-0.894, 1.864, 25.159], [-1.833, 5.254, 25.291], [-2.691, 8.768, 25.076], [-3.572, 12.161, 25.205]]}}, {"contact_face": "(100)", "contact_strains_percent": [2.9, -2.4], "area_angstrom2": 112.8, "formula": "Ga54Ge55Ir50Sb48", "electron_barrier_eV": 0.48, "hole_barrier_eV": 0.06, "interface_energy_J_per_m2": 0.92, "k_mesh": [4, 2, 1], "largest_force_eV_per_angstrom": 0.019, "relaxation_settled": true, "thickest_mixed_layer_angstrom": 0.9, "contact_atoms": 105, "contact_atoms_over_3.6_angstrom_from_the_semiconductors": 64, "structure_from_the_learned_potential": {"lattice_angstrom": [[4.336, 4.336, 0.0], [-13.008, 13.008, 0.0], [1.432, -2.421, 40.795]], "species": ["Ge", "Ge", "Ge", "Ge", "Ge", "Ir", "Ir", "Ir", "Ir", "Ir", "Ir", "Ir", "Ir", "Ir", "Ir", "Ge", "Ge", "Ge", "Ge", "Ge", "Ge", "Ge", "Ge", "Ga", "Ga", "Ga", "Ga", "Ga", "Ga", "Sb", "Sb", "Sb", "Sb", "Sb", "Sb", "Ga", "Ga", "Ga", "Ga", "Ga", "Ga", "Sb", "Sb", "Sb", "Sb", "Sb", "Sb", "Ga", "Ga", "Ga", "Ga", "Ga", "Ga", "Sb", "Sb", "Sb", "Sb", "Sb", "Sb", "Ga", "Ga", "Ga", "Ga", "Ga", "Ga", "Sb", "Sb", "Sb", "Sb", "Sb", "Sb", "Ga", "Ga", "Ga", "Ga", "Ga", "Ga", "Sb", "Sb", "Sb", "Sb", "Sb", "Sb", "Ga", "Ga", "Ga", "Ga", "Ga", "Ga", "Sb", "Sb", "Sb", "Sb", "Sb", "Sb", "Ga", "Ga", "Ga", "Ga", "Ga", "Ga", "Sb", "Sb", "Sb", "Sb", "Sb", "Sb", "Ga", "Ga", "Ga", "Ga", "Ga", "Ga", "Sb", "Sb", "Sb", "Sb", "Sb", "Sb", "Ga", "Ga", "Ga", "Ga", "Ge", "Ga", "Ge", "Ge", "Ge", "Ge", "Ge", "Ga", "Ge", "Ir", "Ir", "Ir", "Ir", "Ir", "Ir", "Ir", "Ir", "Ir", "Ir", "Ge", "Ge", "Ge", "Ge", "Ge", "Ge", "Ge", "Ge", "Ge", "Ge", "Ir", "Ir", "Ir", "Ir", "Ir", "Ir", "Ir", "Ir", "Ir", "Ir", "Ge", "Ge", "Ge", "Ge", "Ge", "Ge", "Ge", "Ge", "Ge", "Ge", "Ir", "Ir", "Ir", "Ir", "Ir", "Ir", "Ir", "Ir", "Ir", "Ir", "Ge", "Ge", "Ge", "Ge", "Ge", "Ge", "Ge", "Ge", "Ge", "Ge", "Ir", "Ir", "Ir", "Ir", "Ir", "Ir", "Ir", "Ir", "Ir", "Ir", "Ge", "Ge", "Ge", "Ge", "Ge"], "cartesian_positions_angstrom": [[-2.934, 10.608, -15.257], [2.333, 5.36, -15.248], [-8.144, 15.843, -15.232], [-0.242, 8.068, -15.13], [-5.505, 13.274, -15.111], [-2.33, 3.218, -14.018], [-7.608, 8.477, -14.113], [-9.861, 14.32, -14.172], [-4.57, 8.923, -14.14], [0.698, 3.686, -14.164], [0.205, 0.714, -14.129], [-7.136, 11.53, -14.003], [-10.33, 11.19, -13.983], [-5.081, 5.99, -14.021], [-1.989, 6.459, -13.94], [-7.706, 13.779, -13.284], [0.285, 5.881, -13.246], [-4.793, 11.137, -13.165], [2.906, 3.486, -13.12], [-2.397, 8.741, -13.161], [-3.366, 4.967, -12.613], [-8.478, 10.126, -12.554], [-0.394, 2.433, -12.451], [-5.893, 7.723, -12.393], [-11.088, 13.296, -12.388], [-10.605, 10.75, -11.404], [-1.427, 6.582, -11.389], [-6.403, 11.037, -11.35], [1.793, 6.589, -11.212], [2.149, 4.103, -10.25], [-2.112, 8.853, -10.15], [-6.408, 8.718, -10.006], [-2.276, 4.483, -9.853], [-10.896, 12.95, -9.848], [-6.523, 13.069, -9.798], [-4.216, 8.638, -8.528], [0.066, 4.276, -8.526], [4.154, 4.324, -8.52], [-8.592, 8.635, -8.424], [-0.124, 8.753, -8.384], [-8.709, 13.048, -8.339], [-8.658, 10.824, -6.896], [-8.694, 15.23, -6.876], [-4.343, 6.56, -6.872], [-4.311, 10.794, -6.917], [-0.014, 2.14, -6.931], [0.005, 6.488, -6.953], [-2.168, 10.84, -5.366], [-6.504, 10.84, -5.366], [-2.168, 2.168, -5.366], [-2.168, 6.504, -5.366], [-10.84, 10.84, -5.366], [2.168, 2.168, -5.366], [-6.504, 8.672, -3.833], [-6.504, 13.008, -3.833], [-2.168, 4.336, -3.833], [-2.168, 8.672, -3.833], [-10.84, 13.008, -3.833], [2.168, 4.336, -3.833], [-4.336, 4.336, -2.3], [-4.336, 8.672, -2.3], [0.0, 0.0, -2.3], [0.0, 4.336, -2.3], [-8.672, 8.672, -2.3], [-8.672, 13.008, -2.3], [-4.336, 6.504, -0.766], [-4.336, 10.84, -0.766], [0.0, 2.168, -0.766], [0.0, 6.504, -0.766], [-8.672, 10.84, -0.766], [-8.672, 15.176, -0.766], [-2.168, 2.168, 0.766], [-2.168, 6.504, 0.766], [-10.84, 10.84, 0.766], [2.168, 2.168, 0.766], [-6.504, 6.504, 0.766], [-6.504, 10.84, 0.766], [-2.168, 4.336, 2.3], [-2.168, 8.672, 2.3], [-10.84, 13.008, 2.3], [2.168, 4.336, 2.3], [-6.504, 8.672, 2.3], [-6.504, 13.008, 2.3], [0.0, 0.0, 3.833], [0.0, 4.336, 3.833], [-8.672, 8.672, 3.833], [-8.672, 13.008, 3.833], [-4.336, 4.336, 3.833], [-4.336, 8.672, 3.833], [0.0, 2.168, 5.366], [0.0, 6.504, 5.366], [-8.672, 10.84, 5.366], [-8.672, 15.176, 5.366], [-4.336, 6.504, 5.366], [-4.336, 10.84, 5.366], [-10.84, 10.784, 6.884], [2.169, 2.163, 6.899], [-6.488, 6.49, 6.911], [-6.514, 10.803, 6.89], [-2.165, 2.238, 6.91], [-2.181, 6.523, 6.937], [2.112, 4.377, 8.388], [-10.805, 12.956, 8.397], [-6.502, 8.654, 8.429], [-6.445, 12.953, 8.421], [-2.167, 8.69, 8.502], [-2.174, 4.38, 8.533], [4.312, 4.335, 9.83], [-8.616, 12.881, 9.929], [-4.366, 8.887, 10.007], [0.03, 4.53, 10.062], [-4.289, 12.856, 10.024], [-0.026, 8.615, 10.123], [0.134, 2.172, 11.32], [-8.671, 15.151, 11.292], [-4.452, 6.678, 11.404], [-8.631, 10.682, 11.507], [-4.866, 10.874, 11.653], [0.234, 6.535, 11.826], [-2.258, 6.552, 12.8], [-6.629, 14.898, 12.825], [-10.678, 14.712, 12.855], [-0.161, 2.2, 13.865], [-5.056, 7.282, 13.91], [-7.528, 10.02, 13.837], [-2.324, 4.461, 13.963], [-9.947, 12.613, 14.0], [-4.13, 10.747, 14.317], [1.003, 5.534, 14.644], [-6.546, 13.23, 14.607], [-1.411, 8.267, 14.804], [-9.271, 16.131, 14.777], [-5.746, 9.125, 15.392], [-11.033, 14.469, 15.421], [-3.18, 6.522, 15.432], [-7.007, 15.589, 15.442], [-4.316, 12.881, 15.535], [-2.019, 10.506, 15.564], [-0.56, 3.908, 15.609], [3.2, 5.272, 15.649], [-8.29, 11.741, 15.547], [0.823, 7.725, 15.698], [-3.546, 8.758, 16.554], [-0.96, 6.154, 16.637], [-8.758, 13.953, 16.555], [-6.039, 11.316, 16.604], [1.648, 3.592, 16.72], [-12.166, 13.122, 17.242], [-1.8, 2.681, 17.488], [-4.415, 5.296, 17.246], [-6.96, 7.896, 17.354], [-9.565, 10.439, 17.267], [-10.519, 14.733, 18.28], [-0.166, 4.346, 18.413], [-2.766, 6.93, 18.296], [-5.32, 9.512, 18.312], [-7.911, 12.111, 18.321], [2.993, 4.775, 18.424], [0.273, 7.424, 18.429], [-2.268, 9.976, 18.352], [-4.861, 12.591, 18.365], [-7.462, 15.229, 18.248], [0.28, 2.119, 19.415], [-2.397, 4.735, 19.419], [-4.967, 7.295, 19.382], [-7.544, 9.909, 19.371], [-10.132, 12.503, 19.337], [-9.264, 15.975, 20.065], [1.127, 5.604, 20.112], [-1.51, 8.185, 20.09], [-4.078, 10.773, 20.077], [-6.674, 13.383, 20.045], [3.342, 5.196, 21.166], [0.719, 7.805, 21.18], [-1.881, 10.398, 21.129], [-4.458, 12.99, 21.135], [-7.059, 15.581, 21.061], [-10.916, 14.345, 21.067], [-0.515, 3.957, 21.183], [-3.138, 6.554, 21.098], [-5.724, 9.151, 21.126], [-8.313, 11.738, 21.085], [1.696, 3.564, 22.166], [-0.911, 6.153, 22.185], [-3.533, 8.771, 22.173], [-6.093, 11.362, 22.155], [-8.708, 13.943, 22.125], [-12.186, 13.103, 22.827], [-1.757, 2.686, 22.889], [-4.392, 5.284, 22.87], [-6.974, 7.92, 22.874], [-9.555, 10.468, 22.826], [-10.556, 14.77, 23.825], [-0.105, 4.321, 24.007], [-2.737, 6.928, 23.841], [-5.366, 9.582, 23.966], [-7.896, 12.097, 23.838], [2.951, 4.798, 23.949], [0.358, 7.393, 23.94], [-2.273, 10.032, 23.886], [-4.855, 12.605, 23.946], [-7.445, 15.21, 23.834], [0.261, 2.104, 24.983], [-2.338, 4.719, 24.936], [-4.938, 7.345, 24.912], [-7.583, 9.917, 25.015], [-10.145, 12.532, 24.787]]}, "structure_relaxed_in_r2scan": {"lattice_angstrom": [[4.336, 4.336, 0.0], [-13.008, 13.008, 0.0], [1.449, -2.384, 40.754]], "species": ["Ge", "Ge", "Ge", "Ge", "Ge", "Ir", "Ir", "Ir", "Ir", "Ir", "Ir", "Ir", "Ir", "Ir", "Ir", "Ge", "Ge", "Ge", "Ge", "Ge", "Ge", "Ge", "Ge", "Ga", "Ga", "Ga", "Ga", "Ga", "Ga", "Sb", "Sb", "Sb", "Sb", "Sb", "Sb", "Ga", "Ga", "Ga", "Ga", "Ga", "Ga", "Sb", "Sb", "Sb", "Sb", "Sb", "Sb", "Ga", "Ga", "Ga", "Ga", "Ga", "Ga", "Sb", "Sb", "Sb", "Sb", "Sb", "Sb", "Ga", "Ga", "Ga", "Ga", "Ga", "Ga", "Sb", "Sb", "Sb", "Sb", "Sb", "Sb", "Ga", "Ga", "Ga", "Ga", "Ga", "Ga", "Sb", "Sb", "Sb", "Sb", "Sb", "Sb", "Ga", "Ga", "Ga", "Ga", "Ga", "Ga", "Sb", "Sb", "Sb", "Sb", "Sb", "Sb", "Ga", "Ga", "Ga", "Ga", "Ga", "Ga", "Sb", "Sb", "Sb", "Sb", "Sb", "Sb", "Ga", "Ga", "Ga", "Ga", "Ga", "Ga", "Sb", "Sb", "Sb", "Sb", "Sb", "Sb", "Ga", "Ga", "Ga", "Ga", "Ge", "Ga", "Ge", "Ge", "Ge", "Ge", "Ge", "Ga", "Ge", "Ir", "Ir", "Ir", "Ir", "Ir", "Ir", "Ir", "Ir", "Ir", "Ir", "Ge", "Ge", "Ge", "Ge", "Ge", "Ge", "Ge", "Ge", "Ge", "Ge", "Ir", "Ir", "Ir", "Ir", "Ir", "Ir", "Ir", "Ir", "Ir", "Ir", "Ge", "Ge", "Ge", "Ge", "Ge", "Ge", "Ge", "Ge", "Ge", "Ge", "Ir", "Ir", "Ir", "Ir", "Ir", "Ir", "Ir", "Ir", "Ir", "Ir", "Ge", "Ge", "Ge", "Ge", "Ge", "Ge", "Ge", "Ge", "Ge", "Ge", "Ir", "Ir", "Ir", "Ir", "Ir", "Ir", "Ir", "Ir", "Ir", "Ir", "Ge", "Ge", "Ge", "Ge", "Ge"], "cartesian_positions_angstrom": [[-2.929, 10.615, -15.218], [2.304, 5.345, -15.262], [-8.18, 15.856, -15.206], [-0.268, 8.035, -15.133], [-5.526, 13.24, -15.132], [-2.339, 3.212, -14.042], [-7.633, 8.511, -14.082], [-9.843, 14.278, -14.148], [-4.588, 8.971, -14.113], [0.672, 3.698, -14.143], [0.151, 0.744, -14.074], [-7.11, 11.5, -13.991], [-10.357, 11.151, -13.951], [-5.048, 5.941, -13.968], [-1.969, 6.45, -13.933], [-7.677, 13.748, -13.333], [0.31, 5.892, -13.254], [-4.788, 11.169, -13.134], [2.883, 3.467, -13.121], [-2.412, 8.725, -13.156], [-3.314, 4.939, -12.593], [-8.468, 10.135, -12.493], [-0.465, 2.466, -12.43], [-5.902, 7.713, -12.418], [-11.114, 13.236, -12.404], [-10.565, 10.783, -11.361], [-1.386, 6.58, -11.371], [-6.405, 11.005, -11.297], [1.691, 6.504, -11.141], [2.165, 4.006, -10.231], [-2.13, 8.852, -10.138], [-6.403, 8.648, -9.998], [-2.26, 4.443, -9.857], [-10.878, 13.008, -9.841], [-6.536, 13.074, -9.791], [-4.217, 8.629, -8.497], [0.087, 4.279, -8.504], [4.165, 4.314, -8.499], [-8.593, 8.638, -8.43], [-0.13, 8.76, -8.384], [-8.707, 13.044, -8.31], [-8.657, 10.814, -6.892], [-8.691, 15.229, -6.861], [-4.346, 6.549, -6.858], [-4.316, 10.796, -6.917], [-0.011, 2.136, -6.923], [0.007, 6.495, -6.952], [-2.168, 10.84, -5.366], [-6.504, 10.84, -5.366], [-2.168, 2.168, -5.366], [-2.168, 6.504, -5.366], [-10.84, 10.84, -5.366], [2.168, 2.168, -5.366], [-6.504, 8.672, -3.833], [-6.504, 13.008, -3.833], [-2.168, 4.336, -3.833], [-2.168, 8.672, -3.833], [-10.84, 13.008, -3.833], [2.168, 4.336, -3.833], [-4.336, 4.336, -2.3], [-4.336, 8.672, -2.3], [0.0, 0.0, -2.3], [0.0, 4.336, -2.3], [-8.672, 8.672, -2.3], [-8.672, 13.008, -2.3], [-4.336, 6.504, -0.766], [-4.336, 10.84, -0.766], [0.0, 2.168, -0.766], [0.0, 6.504, -0.766], [-8.672, 10.84, -0.766], [-8.672, 15.176, -0.766], [-2.168, 2.168, 0.766], [-2.168, 6.504, 0.766], [-10.84, 10.84, 0.766], [2.168, 2.168, 0.766], [-6.504, 6.504, 0.766], [-6.504, 10.84, 0.766], [-2.168, 4.336, 2.3], [-2.168, 8.672, 2.3], [-10.84, 13.008, 2.3], [2.168, 4.336, 2.3], [-6.504, 8.672, 2.3], [-6.504, 13.008, 2.3], [0.0, 0.0, 3.833], [0.0, 4.336, 3.833], [-8.672, 8.672, 3.833], [-8.672, 13.008, 3.833], [-4.336, 4.336, 3.833], [-4.336, 8.672, 3.833], [0.0, 2.168, 5.366], [0.0, 6.504, 5.366], [-8.672, 10.84, 5.366], [-8.672, 15.176, 5.366], [-4.336, 6.504, 5.366], [-4.336, 10.84, 5.366], [-10.84, 10.793, 6.878], [2.17, 2.152, 6.894], [-6.486, 6.48, 6.908], [-6.513, 10.805, 6.88], [-2.165, 2.226, 6.908], [-2.182, 6.506, 6.93], [2.107, 4.361, 8.374], [-10.79, 12.953, 8.402], [-6.502, 8.657, 8.411], [-6.451, 12.959, 8.403], [-2.168, 8.667, 8.485], [-2.176, 4.365, 8.529], [4.313, 4.32, 9.792], [-8.603, 12.864, 9.937], [-4.369, 8.877, 9.979], [0.032, 4.523, 10.049], [-4.305, 12.863, 9.984], [-0.026, 8.613, 10.104], [0.072, 2.15, 11.304], [-8.672, 15.152, 11.294], [-4.443, 6.657, 11.385], [-8.581, 10.667, 11.512], [-4.808, 10.877, 11.65], [0.239, 6.523, 11.837], [-2.261, 6.566, 12.802], [-6.613, 15.071, 12.827], [-10.725, 14.735, 12.808], [-0.126, 2.228, 13.864], [-5.053, 7.246, 13.915], [-7.524, 9.999, 13.87], [-2.372, 4.426, 13.886], [-9.931, 12.685, 13.988], [-4.13, 10.72, 14.317], [0.983, 5.571, 14.571], [-6.539, 13.266, 14.705], [-1.419, 8.258, 14.788], [-9.295, 16.143, 14.789], [-5.716, 9.119, 15.364], [-11.018, 14.48, 15.392], [-3.134, 6.495, 15.405], [-7.025, 15.607, 15.399], [-4.329, 12.858, 15.525], [-2.021, 10.497, 15.58], [-0.599, 3.967, 15.54], [3.177, 5.295, 15.608], [-8.3, 11.785, 15.518], [0.821, 7.754, 15.701], [-3.543, 8.762, 16.557], [-0.931, 6.184, 16.656], [-8.752, 13.984, 16.597], [-6.043, 11.298, 16.61], [1.619, 3.633, 16.681], [-12.173, 13.166, 17.247], [-1.768, 2.72, 17.434], [-4.431, 5.323, 17.263], [-6.934, 7.922, 17.32], [-9.54, 10.47, 17.265], [-10.53, 14.796, 18.251], [-0.135, 4.38, 18.378], [-2.773, 6.958, 18.262], [-5.306, 9.536, 18.304], [-7.888, 12.155, 18.282], [2.965, 4.808, 18.388], [0.296, 7.439, 18.426], [-2.3, 10.0, 18.357], [-4.83, 12.592, 18.337], [-7.439, 15.259, 18.227], [0.261, 2.142, 19.39], [-2.378, 4.758, 19.403], [-4.985, 7.32, 19.389], [-7.545, 9.928, 19.352], [-10.128, 12.551, 19.307], [-9.27, 16.01, 20.04], [1.13, 5.634, 20.122], [-1.51, 8.21, 20.077], [-4.096, 10.797, 20.094], [-6.671, 13.415, 20.037], [3.359, 5.236, 21.141], [0.727, 7.859, 21.174], [-1.871, 10.428, 21.134], [-4.458, 13.032, 21.121], [-7.052, 15.642, 21.038], [-10.931, 14.368, 21.03], [-0.534, 3.983, 21.143], [-3.149, 6.563, 21.068], [-5.755, 9.163, 21.114], [-8.323, 11.748, 21.043], [1.693, 3.585, 22.137], [-0.91, 6.191, 22.169], [-3.544, 8.787, 22.147], [-6.098, 11.385, 22.142], [-8.706, 13.971, 22.073], [-12.173, 13.116, 22.799], [-1.759, 2.724, 22.865], [-4.382, 5.319, 22.864], [-6.997, 7.937, 22.869], [-9.549, 10.509, 22.806], [-10.537, 14.767, 23.796], [-0.112, 4.359, 23.965], [-2.712, 6.954, 23.835], [-5.364, 9.579, 23.947], [-7.904, 12.142, 23.818], [2.944, 4.814, 23.9], [0.354, 7.421, 23.935], [-2.288, 10.026, 23.88], [-4.892, 12.629, 23.934], [-7.45, 15.205, 23.814], [0.266, 2.122, 24.901], [-2.337, 4.742, 24.937], [-4.945, 7.339, 24.867], [-7.604, 9.934, 24.958], [-10.159, 12.53, 24.797]]}}], "notes_on_the_results": {"notes": ["in 1 of its 2 cells the two crystals have mixed, so the interface isn't abrupt: the barrier there is that of the mixed layer found, and not of the contact's own crystal and face, and the interface energy includes the heat of that reaction, as far as this thin cell and short search let it go", "the search could add or remove atoms at the chemical potentials given, as if from a reservoir, and the interface energy includes what that gained; had the two crystals been their only source, with pure elements left over, the same cells would give 1.11 J/m², or less if those elements reacted in turn", "the calculated gap is 0.2 to 0.4 eV narrower than the measured one"]}, "run_times": ["structure search with the learned potential PET-MAD, 2 runs (207 to 209 atoms): 1,386 to 1,705 s each on 16 vCPUs (AMD EPYC).", "r²SCAN relaxation in our DFT code, 2 runs (207 to 209 atoms): 375 to 1,147 s each on 60 vCPUs (AMD EPYC, Intel Xeon).", "r²SCAN single point in our DFT code (209 atoms): 719 s on 60 vCPUs (Intel Xeon).", "r²SCAN single point in our DFT code (207 atoms): 372 s on 60 vCPUs (Intel Xeon)."]}